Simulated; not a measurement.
{"step": "HCOOH* → CHOH* + O*", "covered_by": "(EtCp)*, 3 in the cell, or 1.6 a nm²", "abbreviations": {"EtCp": "ethylcyclopentadienyl, C7H9"}, "face": "Ir(211)", "about": "Part of a network of reactions for the thermal atomic layer deposition of Ir on itself. The slab was cut from the crystal at rev-vdW-DF2's lattice (a = 3.859 Å), and is 8.5 Å thick, with its lowest 50% of atoms held. It has (111) terraces three atoms wide, between (100) steps. In rev-vdW-DF2's tests of this slab with Cl, CO and an adatom, a finer k-mesh than the energies' moved an energy of adsorption by up to 0.008 eV (0.4%), a wider cell (where the site was the same) by 0.009 eV (0.5%), and more held layers by 0.02 eV (1.2%), where the percentages are of those energies' mean size.", "method": "Plane-wave PAW DFT in our DFT code. rev-vdW-DF2 made the structures and vibrations, from starts that learned potentials proposed, and r²SCAN+rVV10, optB88-vdW and RPBE are single points on those structures. optB88-vdW is close kin to rev-vdW-DF2, so their agreement shows little. RPBE has no dispersion, so it binds large fragments too weakly, to the slab and to each other. A star marks what is adsorbed. Energies are electronic, with no zero-point energy unless they say so. PET-MAD ran with D3 dispersion. The slab is Ir120, with its lowest 60 atoms held, in a cell of 1.82 nm² by 27.5 Å, with a dipole correction. Its k-mesh is 2×2 shifted for structures and 2×2 shifted for energies, which are extrapolated from a Gaussian smearing of 0.2 eV. Each energy had a search for lower electronic states. rev-vdW-DF2's also tested for a magnet, and the other methods have spin only where it found one. In a bond or a structure the slab's atoms are marked (s) and the layer's (l), and z is from the slab's highest atom under the layer alone. Atoms count as bonded within 1.22 times the sum of their covalent radii plus 0.1 Å, and hollows of different stacking aren't told apart. Wavenumbers are with the slab held still, so by the reduced mass the stretch of a bond to one of its atoms is too low, by up to about half where that atom is much the lighter. The layer is held still too, so the stretch of a heavy atom's bond to one of its light atoms can be several times too low. The layer's copies are spectators, and whatever the equation names is added to them. Every structure has that same count, which stay whole on the slab but are arranged anew, and its energy is taken against the layer alone, as its own search arranged it, which needn't be the lowest way. What is added can squeeze the spectators into the rest of a small cell, which can cost more than on a wide face at this coverage. Only a metal atom that is added, bare or in a complex, may bond to spectators, and not if one of its ligands is their like. Any other bond to one counts as another species, and so as another step. Whether such a layer would form, or last at a process's temperature, isn't tested here. Each reactant and product is at its lowest found, in a cell of its own with the whole layer.", "the_layer_alone_in_rev-vdW-DF2": {"copies_by_their_bonds": {"C to 1 Ir (×5)": 2, "C to 1 Ir (×4)": 1}}, "search": "The learned potential PET-MAD began 18 scans and 40 guesses with the bonds half made, tried tops in 64 further arrangements of the spectators, and refined the lowest. DFT tried 3 of its lowest paths, and a lower one may exist. Moves between sites, of the spectators too, are taken to be faster than the step.", "known_errors": ["Against 15 barriers of small molecules on Ru, Rh, Ir and NiAl, derived from measurements (three are those of functionals that match molecular beams, one of them RPBE), the mean absolute error was 0.41 eV (46% of the mean size) in rev-vdW-DF2, 0.50 (55%) in r²SCAN+rVV10, 0.35 (39%) in optB88-vdW and 0.16 (18%) in RPBE. On average rev-vdW-DF2 put the 7 from the gas 0.56 eV (77%) too low, the 5 splittings on the surface 0.29 eV (31%) too low and the 3 recombinations 0.28 eV (22%) too high. In rev-vdW-DF2, 29 differences between them of over 0.2 eV (0.87 on average) were 58% off, and 86% had the right sign. So rev-vdW-DF2 missed our pass mark (0.2 eV and 25%, with differences under 50% off and 85% right in sign). RPBE met it. Trends between faces are barely tested. No measured case had a halogen, a precursor or a large ligand, or was on Mo or a silicide.", "That check is of clean faces. Among spectators only two values were checked, water's binding among O on Ru and CO's barrier to burning among O on Rh (with 0.44 of a layer, against the measured 0.5), and the mean absolute error was 0.18 eV (20% of the mean size) in rev-vdW-DF2, 0.33 (37%) in r²SCAN+rVV10, 0.18 (21%) in optB88-vdW and 0.27 (30%) in RPBE. These are too few for a pass.", "A lower arrangement may exist. A fragment that is no step's reactant has seldom had such a start.", "Of 161 random states and tops on covered faces, a search twice as long from another seed found one lower by over 0.1 eV for 29 (18%), by 1.12 eV at most, and only a higher one for 25. It found one for 1 of the 2 that had none.", "In 14 random cases with no spin in the narrower cells, VASP's r²SCAN+rVV10 gave the saddles' heights over their two ends within 0.008 eV of this program's on average (1.0% of their mean size), and 0.04 eV at worst."], "outcome": "The top is a saddle that was converged on DFT's forces, with a negative curvature along its mode. DFT relaxations from its two sides gave the structures before and after it. Those could stop at 0.05 eV/Å, so either may be a shelf and no true minimum.", "top_above_the_reactants_eV": {"covered": {"rev-vdW-DF2": 0.65, "r²SCAN+rVV10": 0.69, "optB88-vdW": 0.65, "RPBE": 0.74, "range": "0.09 eV, 13% of their mean size (0.04 eV without RPBE)"}, "clean": {"rev-vdW-DF2": 0.64, "r²SCAN+rVV10": 0.68, "optB88-vdW": 0.65, "RPBE": 0.87}}, "top_above_the_free_molecule_eV": {"covered": {"rev-vdW-DF2": -0.43, "r²SCAN+rVV10": -0.62, "optB88-vdW": -0.47, "RPBE": 0.42, "range": "1.04 eV, 214% of their mean size (0.19 eV without RPBE)", "signs": "differ, but only by RPBE's"}, "clean": {"rev-vdW-DF2": -0.47, "r²SCAN+rVV10": -0.67, "optB88-vdW": -0.47, "RPBE": 0.4}}, "top_above_the_products_eV": {"covered": {"rev-vdW-DF2": 1.37, "r²SCAN+rVV10": 1.46, "optB88-vdW": 1.33, "RPBE": 1.51, "range": "0.18 eV, 13% of their mean size (0.13 eV without RPBE)"}, "clean": {"rev-vdW-DF2": 1.24, "r²SCAN+rVV10": 1.34, "optB88-vdW": 1.22, "RPBE": 1.36}}, "reaction_energy_eV": {"covered": {"rev-vdW-DF2": -0.72, "r²SCAN+rVV10": -0.77, "optB88-vdW": -0.68, "RPBE": -0.77, "range": "0.09 eV, 12% of their mean size (0.09 eV without RPBE)", "signs": "agree"}, "clean": {"rev-vdW-DF2": -0.6, "r²SCAN+rVV10": -0.67, "optB88-vdW": -0.57, "RPBE": -0.49}}, "rise_of_the_top_from_the_clean_face_eV": {"rev-vdW-DF2": 0.04, "r²SCAN+rVV10": 0.05, "optB88-vdW": 0.0, "RPBE": 0.03, "range": "0.05 eV, of values near zero (0.05 eV without RPBE)", "signs": "too near zero to tell"}, "rates": {"about": "By transition-state theory, at kT/h over the highest in free energy of the top and the two sides, with no tunnelling, diffusion or count of equivalent paths. Where two fragments meet, a constant is per site, and is to be multiplied by both coverages. The adsorbate's atoms vibrate harmonically on a rigid slab, with imaginary modes and those under 50 cm⁻¹ raised to that, which understates the entropy of what is loosely bound. They leave out the layer's own vibrations and the entropy of its arrangements.", "°C": [200, 300, 400], "forward": {"rev-vdW-DF2_zero_point_change_to_the_top_eV": -0.04, "rev-vdW-DF2_prefactor_over_the_top_at_300_°C_per_s": "1.7e+12", "log10_rate_constant_per_s": {"rev-vdW-DF2": [5.7, 6.8, 7.7], "r²SCAN+rVV10": [5.2, 6.5, 7.3], "optB88-vdW": [5.6, 6.8, 7.7], "RPBE": [4.7, 6.1, 7.0], "range": [1.0, 0.7, 0.7], "range_without_RPBE": [0.5, 0.3, 0.4]}}, "backward": {"rev-vdW-DF2_zero_point_change_to_the_top_eV": 0.01, "rev-vdW-DF2_prefactor_over_the_top_at_300_°C_per_s": "8.7e+12", "log10_rate_constant_per_s": {"rev-vdW-DF2": [-1.9, 0.7, 2.6], "r²SCAN+rVV10": [-2.8, 0.0, 1.9], "optB88-vdW": [-1.4, 1.1, 2.9], "RPBE": [-3.3, -0.4, 1.6], "range": [1.9, 1.5, 1.3], "range_without_RPBE": [1.4, 1.1, 1.0]}}, "from_the_gas": {"about": "Of an ideal gas that is trapped at every collision, and then either leaves or takes this step, on 15 sites a nm². It assumes a free way to where the path begins, which may be a ready hole in the layer, so the real chance may be orders of magnitude lower.", "collisions_per_site_and_s_at_10_Pa": [12000.0, 11000.0, 10000.0], "log10_chance_per_collision_if_the_way_in_is_free": {"rev-vdW-DF2": [-0.2, -0.7, -1.1], "r²SCAN+rVV10": [0.0, 0.0, -0.2], "optB88-vdW": [-0.1, -0.4, -0.8], "RPBE": [-9.0, -8.1, -7.5], "range": [9.0, 8.1, 7.3], "range_without_RPBE": [0.2, 0.7, 0.9]}}}, "in_rev-vdW-DF2": {"apart": {"HCOOH*": "O to 1 Ir", "CHOH*": "C to 2 Ir", "O*": "O to 2 Ir"}, "along_the_path": {"before": {"eV_against_the_top_on_the_structures_mesh": -0.61, "parting_O1–C2_Å": 1.39, "bonded": "O to 1 Ir; C to 1 Ir"}, "top": {"eV_against_the_top_on_the_structures_mesh": 0.0, "parting_O1–C2_Å": 1.99, "bonded": "O to 1 Ir; C to 1 Ir"}, "after": {"eV_against_the_top_on_the_structures_mesh": -0.37, "parting_O1–C2_Å": 2.98, "bonded": "O to 1 Ir; C to 1 Ir"}}, "at_the_top": {"bonds_to_the_slab_Å": {"O1–Ir(s)": [1.82], "C2–Ir(s)": [1.98]}, "own_bonds_Å": {"C2–H3": 1.1, "C2–O4": 1.33, "O4–H5": 0.99}, "bader_charge_e": -0.58, "bader_charges_e": {"O1": -0.73, "C2": 0.6, "H3": 0.08, "O4": -1.09, "H5": 0.56}, "work_function_eV": {"the_layer_alone": 4.12, "with_it": 4.2}, "wavenumbers_cm-1": "377i 75 111 160 287 347 548 599 680 937 1145 1214 1360 3009 3319", "to_the_nearest_spectators_Å": ["O1–H(l) 2.21", "O4–H(l) 2.35", "H3–H(l) 3.38"], "structure_Å": "O1 0.00 0.00 1.71; C2 0.42 -1.94 1.78; H3 -0.26 -1.99 2.64; O4 1.69 -2.00 2.16; H5 2.24 -2.11 1.35; Ir(s) -0.64 0.22 0.01; Ir(s) -0.15 -2.43 -0.05; H(l) -0.08 1.87 2.89; H(l) 3.23 -0.23 1.94; H(l) -1.80 -5.00 2.68"}}, "notes": ["Some of the clean face's values are from a cell of another width."], "doubts": ["The barrier to getting through the layer from the gas has no estimate here, and may be what limits this step."], "run_times": ["a search for a fragment's layers with the learned potential PET-MAD (280 atoms): 9,107 s on 16 vCPUs (Intel Xeon).", "anneals by molecular dynamics, and relaxations with a learned potential, and not DFT (168 atoms): 125 s on one shared H100.", "relaxations with a learned potential, and not DFT (168 atoms): 2 s on one shared H100.", "rev-vdW-DF2 relaxation of a slab in our DFT code, 4 runs (168 atoms): 484 to 1,137 s each on 16 vCPUs (AMD EPYC).", "rev-vdW-DF2 single point on a slab in our DFT code, with a search for lower electronic states, 4 runs (168 to 173 atoms): 88 to 740 s each on 16 vCPUs (AMD EPYC, Intel Xeon).", "a search for a fragment's poses with the learned potential PET-MAD (125 atoms): 1,403 s on 16 vCPUs (Intel Xeon).", "a search for a step's saddles with the learned potential PET-MAD, 2 runs (125 to 173 atoms): 1,282 to 1,389 s each on 16 vCPUs (AMD EPYC, Intel Xeon).", "a search for a fragment's poses among spectators with the learned potential PET-MAD (173 atoms): 1,139 s on 16 vCPUs (Intel Xeon).", "rev-vdW-DF2 search for a saddle and its ends in our DFT code, with the learned potential PET-MAD choosing the steps (173 atoms): 4,965 s on 16 vCPUs (Intel Xeon).", "r²SCAN+rVV10 single point on a slab in our DFT code, with a search for lower electronic states, 2 runs (168 to 173 atoms): 306 to 448 s each on 16 vCPUs (AMD EPYC).", "optB88-vdW single point on a slab in our DFT code, with a search for lower electronic states, 2 runs (168 to 173 atoms): 155 to 255 s each on 16 vCPUs (Intel Xeon).", "RPBE single point on a slab in our DFT code, with a search for lower electronic states, 2 runs (168 to 173 atoms): 116 to 138 s each on 16 vCPUs (AMD EPYC, Intel Xeon).", "rev-vdW-DF2 force constants of an adsorbate by finite differences in our DFT code (173 atoms): 1,364 s on 16 vCPUs (AMD EPYC)."]}